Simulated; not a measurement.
{"title": "HF breaking the last Si–O back bond of (*O)SiF₃, with H₂O as the proton's relay, on α-cristobalite SiO₂(101) with 4.9 NH₂ per nm² (after 2 HF)", "sort": "cleavage of the last back bond", "process": "chemical etching, by neutral molecules or atoms in a vacuum, with no ions, light or solvent", "equation": "(*O)SiF₃ + HF(g) + H₂O(g) → *OH + H₂O(g) + SiF₄(g)", "notation": "A star marks an atom that is bound to the rest of the solid, a dot a dangling bond, and (g) one molecule or atom in the gas.", "surface": "α-cristobalite SiO₂(101) with 4.9 NH₂ per nm². On the reacting Si atom, F took the place of NH₂. The surface had already been through (*O)₃SiF + HF(g) → (*O)₂SiF₂ + *OH. Then came (*O)₂SiF₂ + HF(g) → (*O)SiF₃ + *OH. Each earlier step gave the lowest such product that a search found, whatever its barrier.", "molecules": ["HF, hydrogen fluoride", "H₂O, water"], "series": [{"series": "A molecule breaks one of a surface atom's bonds (the etchant: HF; the surface: α-cristobalite SiO₂(101) with 4.9 NH₂ per nm²; the site: 1; the bond: to *O (a back bond); the atom's end groups: F₃; the atom's bonds to the solid: 1; the earlier steps: 2 × HF)", "what_changes": "the proton's relay", "here": "H₂O"}, {"series": "A molecule breaks one of a surface atom's bonds (the etchant: HF; the proton's relay: H₂O; the atom's end groups: F₃; the atom's bonds to the solid: 1; the earlier steps: 2 × HF; the kind of bond: one to the solid)", "what_changes": "the surface and its site", "here": "α-cristobalite SiO₂(101) with 4.9 NH₂ per nm²; site 1; (*O)SiF₃; bond to *O (a back bond)"}, {"series": "A molecule breaks one of a surface atom's bonds (the etchant: HF; the proton's relay: H₂O; the surface: α-cristobalite SiO₂(101) with 4.9 NH₂ per nm²; the site: 1; the atom's end groups at first: F; the kind of bond: one to the solid; the earlier steps' gas: HF)", "what_changes": "the number of earlier steps on that atom", "here": "2, (*O)SiF₃, bond to *O (a back bond)"}], "method": {"slab": "The slab was cut from the bulk crystal, with two sheets of tetrahedra. Its lowest layers are held at the bulk's places, and their cut bonds are capped with H. Its top was annealed with the learned potential PET-MAD-S 1.6, and r²SCAN+rVV10 then chose among several forms. For this record DFT relaxed all but the 40 held atoms of the slab's 122 (Si₃₂N₇H₂₄O₅₆F₃), in a periodic cell of 12.86 by 12.86 Å at 99° (1.63 nm²) that is 25 Å high. The cell's sides and the held atoms' places were set beforehand, with our DFT code, another plane-wave PAW code.", "dft": "Plane-wave PAW DFT in VASP 6.6.1, with a cutoff of 500 eV, the Γ point alone, Gaussian smearing of 0.01 eV and a dipole correction. Each gas is one molecule in a box, at the same cutoff. The PAW datasets are VASP's F_GW_new, H_GW, N_GW_new, O_GW_new and Si, whose projectors are applied in real space on slabs. Structures were converged on r²SCAN+rVV10's own forces, to 0.03 eV/Å unless a doubt says otherwise, by our optimiser, in which a learned potential only chooses the next point. Each energy is then a single point from a fresh start, with its total moment held at a whole number. Where a closed shell on a slab had orbitals that polarise easily, or a narrow gap, a start with opposed moments was tried too, and a triplet if that won, if the gap was narrow or, in r²SCAN+rVV10, if one atom had filled and empty levels close together. A molecule with a small gap was tried at other total moments. Other methods began from r²SCAN+rVV10's moments, and on a slab kept an open shell's total. The lowest state is given, and that search can miss a lower one. The values in HSE06-D3(BJ), rev-vdW-DF2 and RPBE are such single points on r²SCAN+rVV10's structures, and not those methods' own minima or saddles. RPBE has no dispersion term, so can put a state that dispersion binds, as it does a large adsorbed molecule, far too high. Short launches in RPBE start each run, seed its spins, and print the charges of r²SCAN+rVV10's orbitals, which they then hold still. Their energies and forces, of which VASP can warn, aren't used. HSE06's exact exchange is on VASP's coarser grid (PRECFOCK = Fast), which by an estimate puts about 1% of such cases off by 0.02 to 0.05 eV, or over 10% of a small value.", "search": "Paths were searched with the potential PET-MAD (PET-MAD-S 1.6, learned from r²SCAN without spin), with D3(BJ) added. From 1 choice of reacting atoms it relaxed 179 poses with the bonds half made, tried to climb from 27 of them to saddles, and drove the bonds from 42 other starts, and found 3 paths, repeats included. 4 of the lowest paths were then tried in DFT. The record gives one that runs downhill from the gas if there is one, and otherwise the lowest, preferring those without side reactions. Each saddle has a negative curvature in DFT, and was followed down on both sides. A lower path, or another reaction altogether, may exist. Any barrier between the gas and the path's start wasn't searched for in DFT. Beside those counts, a second search from 40 new starts, with another learned potential, offered DFT one further path. The lowest product was also sought by a second search, from new starts. Adsorbed forms were then sought again, by 347 relaxations on PET-MAD, this time also keeping those in which a proton passes to a base. Some began on the nearby NH₂ groups, which was only tried for hydrogen halides. DFT relaxed 4 of the new forms, which gave the adsorbed complex.", "clusters": "A value “on a cluster” is the slab's in HSE06-D3(BJ), plus the named method's less HSE06-D3(BJ)'s on H11F4NO2Si3, which is cut from each structure around the reacting atoms, with H on its 6 cut bonds. A gas is its own cluster. Those runs are PySCF's, all-electron and scalar-relativistic (X2C), with density fitting and no counterpoise correction. The functionals are in x2c-TZVPPall with added diffuse functions, and the VV10 and rVV10 terms are evaluated on densities that were converged without them. CCSD(T) is on restricted Hartree–Fock orbitals in x2c-TZVPPall, with a frozen core, and without the empty natural orbitals that MP2 and HSE06 hardly fill. MP2 adds those orbitals and the step to x2c-QZVPPall with diffuse functions, without extrapolating. Whatever the cluster leaves out, such as most of a molecule's binding by dispersion, stays the hybrid's. As a test of the cut, the change from r²SCAN+rVV10 to HSE06-D3(BJ) in the reaction energy differs by 0.02 eV between cluster and slab, or 22% of that value. In six steps of deposition, ωB97M-V's values on a cluster lay a mean 0.07 eV (6%) from its values on the whole slab in our DFT code, mostly binding more, and 0.19 eV (25%) for one adsorption.", "zero_point_terms": "They are harmonic, from the vibrations of 11 atoms at and around the reacting bonds, with all the others held. DFT's are from central differences of 0.03 Å, which soften the turning of an X–H, so that a free H₂'s or HF's reads up to about 200i cm⁻¹. "}, "known_errors": ["Where 17 saddles from the same search were set against experiments, mostly for small molecules on silicon and metals, r²SCAN+rVV10's energy from the gas was off by 0.38 eV on average (70% of their mean size), and too low in 16. Against seven measured activation energies of eliminations from silanes, halodisilanes and germanes in the gas, r²SCAN+rVV10 with zero-point terms was off by 0.18 eV on average (8%), and missed our mark on the changes between like reactions (0.28 eV off, or about 100% of their mean size). On those molecules ωB97M-V (7%) and CCSD(T) (5%) met our marks. The highest step of one atom's removal didn't predict the measured activation energies of eight whole etches of Si and SiO₂, and missed our mark. Three of those, all by halogens or their atoms, had a stage for which no path to a stable product was found, and the other five were off by 0.8 eV on average (about 80%). These checks, and any counts of repeated searches, are from calculations in our DFT code, another code. The quickest 26 of 28 steps that were searched afresh in both codes had the same sort of outcome, though in one a search found only a part of the path. Their r²SCAN+rVV10 barriers and other energies differed by a mean 0.018 eV (under 2%), and by at most 0.05 eV but for two reaction energies (0.13 and 0.28 eV), whose searches probably found different products. The other 2 weren't compared.", "In a random 44 steps with a whole barrier, a harder search from another seed moved that by a mean 0.04 eV (3%), and lowered no highest saddle by over 0.05 eV, but in two it found only a barrier 0.3 or 0.5 eV (5 or 48%) higher. Of eight with a partial or stray path, it lowered one by 1.05 eV (75% of those barriers' mean). Of 11 with no barrier, it gave a saddle in one. ", "Energies are electronic ones, extrapolated to no smearing, with no zero-point, thermal or entropy terms and no spin–orbit coupling. They hold for this slab and coverage, and the slab's size wasn't varied for this case.", "A lower adsorbed form may still lie nearby. ", "A surface that earlier steps prepared may not be in its lowest form. "], "doubts": ["Some of these results are doubtful; see the notes after them."], "reacting_bonds": {"mechanism_searched": "The reacting Si atom gains F, and the O atom from which it parts gains H. The proton goes by way of H₂O, which takes it and gives up one of its own.", "site_and_mechanism": "by a relay", "bonds_to_form": ["Si81–F123", "O125–H124", "O85–H126"], "bonds_to_break": ["F123–H124", "O125–H126", "Si81–O85"]}, "outcome": "One saddle was found on the path. The step's largest rise is from the adsorbed complex to the products apart.", "values": [{"quantity": "barrier, for a later part of the step", "definition": "The energy of the saddle less that of the adsorbed complex. The path itself starts 0.52 eV above the latter, and no barrier between those two was calculated.", "eV": {"r²SCAN+rVV10": 0.7, "CCSD(T) on a cluster": 0.94, "HSE06-D3(BJ)": 0.94, "rev-vdW-DF2": 0.88, "RPBE": 1.41, "ωB97M-V on a cluster": 0.85}, "agreement": "The slab's 3 methods with dispersion span 0.24 eV, or 34% of r²SCAN+rVV10's value.", "zero_point_term_to_add_eV": {"r²SCAN+rVV10": 0.03}}, {"quantity": "saddle's energy from the gas, for a later part of the step", "definition": "The energy of the saddle less that of the reactants apart. It's negative where the saddle lies below the gas's level.", "eV": {"r²SCAN+rVV10": -0.63, "CCSD(T) on a cluster": -0.1, "HSE06-D3(BJ)": -0.26, "rev-vdW-DF2": -0.39, "RPBE": 0.75, "ωB97M-V on a cluster": -0.27}, "agreement": "The slab's 3 methods with dispersion agree on the sign, and span 0.37 eV, or 59% of r²SCAN+rVV10's value. RPBE, without dispersion, has the opposite sign to r²SCAN+rVV10.", "zero_point_term_to_add_eV": {"r²SCAN+rVV10": 0.17}}, {"quantity": "reverse barrier, for a part of the step", "definition": "The energy of the saddle less that of the path's end.", "eV": {"r²SCAN+rVV10": 0.28, "CCSD(T) on a cluster": 0.54, "HSE06-D3(BJ)": 0.39, "rev-vdW-DF2": 0.33, "RPBE": 0.93, "ωB97M-V on a cluster": 0.42}, "agreement": "The slab's 3 methods with dispersion span 0.11 eV, or 39% of r²SCAN+rVV10's value.", "zero_point_term_to_add_eV": {"r²SCAN+rVV10": -0.03}}, {"quantity": "largest rise", "definition": "Each method's own largest rise from one state to a later one, between the reactants and the products, among the states that it calculated. In r²SCAN+rVV10 it's from the adsorbed complex to the products apart. In r²SCAN+rVV10 its surface after the step lies 0.17 eV above the lowest product found, so a better way to the gas may need up to that much less.", "eV": {"r²SCAN+rVV10": 1.45, "CCSD(T) on a cluster": 1.2, "HSE06-D3(BJ)": 1.39, "rev-vdW-DF2": 1.35, "RPBE": 1.41, "ωB97M-V on a cluster": 1.29}, "agreement": "The slab's 3 methods with dispersion span 0.10 eV, or 7% of r²SCAN+rVV10's value.", "zero_point_term_to_add_eV": {"r²SCAN+rVV10": -0.07}}, {"quantity": "adsorption energy", "definition": "The energy of the adsorbed complex less that of the reactants apart. It's negative where the gas binds, and includes a proton's move to a base. Only places near the reacting sites were searched.", "eV": {"r²SCAN+rVV10": -1.34, "CCSD(T) on a cluster": -1.04, "HSE06-D3(BJ)": -1.19, "rev-vdW-DF2": -1.27, "RPBE": -0.66, "ωB97M-V on a cluster": -1.12}, "agreement": "The slab's 3 methods with dispersion agree on the sign, and span 0.15 eV, or 11% of r²SCAN+rVV10's value. RPBE, without dispersion, has the same sign as r²SCAN+rVV10.", "zero_point_term_to_add_eV": {"r²SCAN+rVV10": 0.14}}, {"quantity": "reaction energy", "definition": "The energy of the products apart less that of the reactants apart. It's negative where the step releases energy. The surface after was relaxed from this path's end, and may not be in its lowest form.", "eV": {"r²SCAN+rVV10": 0.11, "CCSD(T) on a cluster": 0.17, "HSE06-D3(BJ)": 0.2, "rev-vdW-DF2": 0.08, "RPBE": -0.31, "ωB97M-V on a cluster": 0.17}, "agreement": "The slab's 3 methods with dispersion agree on the sign, and span 0.12 eV, or 109% of r²SCAN+rVV10's value. RPBE, without dispersion, has the opposite sign to r²SCAN+rVV10.", "zero_point_term_to_add_eV": {"r²SCAN+rVV10": 0.07}}, {"quantity": "reaction energy to the lowest product found", "definition": "The same equation's energy, to the lowest product of a separate search over sites and conformers, which a learned potential proposed and DFT relaxed. No path to that product was calculated. This case's series take this value. Its route or site: by a relay. In it O85 is bonded to H126 and Si61; H126 is bonded to O85.", "eV": {"r²SCAN+rVV10": -0.06, "HSE06-D3(BJ)": 0.02, "rev-vdW-DF2": -0.08, "RPBE": -0.45}, "agreement": "The slab's 3 methods with dispersion lie on both sides of zero, and span 0.10 eV. RPBE, without dispersion, has the same sign as r²SCAN+rVV10."}, {"quantity": "reaction energy before anything leaves", "definition": "The energy of the path's end less that of the reactants apart.", "eV": {"r²SCAN+rVV10": -0.91, "CCSD(T) on a cluster": -0.64, "HSE06-D3(BJ)": -0.65, "rev-vdW-DF2": -0.72, "RPBE": -0.18, "ωB97M-V on a cluster": -0.69}, "agreement": "The slab's 3 methods with dispersion agree on the sign, and span 0.26 eV, or 29% of r²SCAN+rVV10's value. RPBE, without dispersion, has the same sign as r²SCAN+rVV10.", "zero_point_term_to_add_eV": {"r²SCAN+rVV10": 0.2}}, {"quantity": "desorption energy of what leaves", "definition": "The energy of the products apart less that of the path's end. It includes the surface's relaxation afterwards, and no barrier to it was searched for. In r²SCAN+rVV10 its surface after the step lies 0.17 eV above the lowest product found, so a better way to the gas may need up to that much less.", "eV": {"r²SCAN+rVV10": 1.02, "CCSD(T) on a cluster": 0.81, "HSE06-D3(BJ)": 0.85, "rev-vdW-DF2": 0.8, "RPBE": -0.13, "ωB97M-V on a cluster": 0.86}, "agreement": "The slab's 3 methods with dispersion agree on the sign, and span 0.22 eV, or 22% of r²SCAN+rVV10's value. RPBE, without dispersion, has the opposite sign to r²SCAN+rVV10.", "zero_point_term_to_add_eV": {"r²SCAN+rVV10": -0.13}}], "notes": ["In the adsorbed complex a proton is already shared or has passed to a base, and no other bond has changed. That is the lowest state found before the highest saddle.", "No rate is given, since the barrier or the vibrations that were calculated don't support one."], "states": {"about": "All of these are r²SCAN+rVV10's, unless a key names another method. An atom's number is its place in the cell, and a bonded neighbour is any atom within about 1.3 times the sum of the covalent radii, which at a saddle can be a mere contact. Energies count from the surface before the step, with any arriving gas far away. An imaginary wavenumber is from DFT's curvature along a direction that the optimiser's model gave, so its size is roughly a lower limit. Stiff vibrations are the harmonic ones above 1300 cm⁻¹, of the atoms around the reacting bonds alone. A slab's gap and edges are those of the whole thin slab at its k-points, surface states and underside included, so they aren't the material's own. Where a molecule has no bound empty level, its LUMO is a state of its box. The dipole is the whole cell's, and is positive where its positive end is on top. Bader's charges are from VASP's smooth valence density, in basins that critic2 found, and in tests lay up to 0.23 e from those of our DFT code (about 6% of Si's, and 10% of H's). ", "in_order": [{"state": "the surface before the step", "is": "a minimum", "lengths_Å": {"Si81–O85": 1.58}, "bonded_neighbours_Å": {"Si81": "F121 1.57, F118 1.57, F119 1.58, O85 1.58", "O85": "Si81 1.58, Si61 1.64"}, "bader_charges_e": {"Si81": 3.28, "O85": -1.61}, "gap_eV": {"r²SCAN+rVV10": 5.47, "HSE06-D3(BJ)": 6.13}, "band_edges_from_the_vacuum_eV": {"r²SCAN+rVV10": {"highest_filled": -6.18, "lowest_empty": -0.7}, "HSE06-D3(BJ)": {"highest_filled": -6.96, "lowest_empty": -0.83}}, "dipole_e_Å": 1.01, "angles_deg": {"Si81–O85–Si61": 138}}, {"state": "the first arriving gas", "is": "a molecule of HF", "lengths_Å": {"F123–H124": 0.92}, "stiff_vibrations_per_cm": [4055], "bonded_neighbours_Å": {"F123": "H124 0.92", "H124": "F123 0.92"}, "bader_charges_e": {"F123": -0.77, "H124": 0.77}, "homo_lumo_gap_eV": {"r²SCAN+rVV10": 9.72, "HSE06-D3(BJ)": 10.73}}, {"state": "the second arriving gas", "is": "a molecule of H₂O", "lengths_Å": {"O125–H126": 0.96}, "stiff_vibrations_per_cm": [1629, 3778, 3882], "bonded_neighbours_Å": {"O125": "H126 0.96, H127 0.96", "H126": "O125 0.96"}, "bader_charges_e": {"O125": -1.25, "H126": 0.62}, "homo_lumo_gap_eV": {"r²SCAN+rVV10": 7.19, "HSE06-D3(BJ)": 7.95}}, {"state": "the adsorbed complex", "is": "a minimum off the path, the lowest that was found before the step's heavy atoms react, which may lie at another site", "energy_eV": -1.34, "lengths_Å": {"O125–H124": 3.69, "F123–H124": 1.33, "O125–H126": 0.98, "H124–N109": 1.14, "F123–H122": 1.48}, "stiff_vibrations_per_cm": [1301, 1392, 1657, 1667, 3354, 3841], "bonded_neighbours_Å": {"N109": "H112 1.02, H115 1.03, H124 1.14, Si82 1.77", "H122": "O78 1.02", "F123": "none", "H124": "N109 1.14", "O125": "H127 0.96, H126 0.98", "H126": "O125 0.98"}, "bader_charges_e": {"N109": -1.63, "H122": 0.72, "F123": -0.79, "H124": 0.61, "O125": -1.33, "H126": 0.67, "sum over the atoms from the gas": -0.21}, "gap_eV": {"r²SCAN+rVV10": 5.18, "HSE06-D3(BJ)": 5.86}, "dipole_e_Å": 0.9, "other_bonds_since_the_reactants": "N109–H124 formed"}, {"state": "the path's start", "is": "a minimum", "energy_eV": -0.82, "lengths_Å": {"Si81–F123": 1.79, "O125–H124": 1.1, "O85–H126": 2.46, "F123–H124": 1.26, "O125–H126": 1.0, "Si81–O85": 1.66}}, {"state": "the saddle", "is": "a saddle", "energy_eV": -0.63, "lengths_Å": {"Si81–F123": 1.66, "O125–H124": 0.98, "O85–H126": 1.36, "F123–H124": 2.03, "O125–H126": 1.12, "Si81–O85": 1.78}, "angles_deg": {"H124–F123–Si81": 113, "O85–Si81–F123": 85, "F123–H124–O125": 113, "H126–O125–H124": 103, "O125–H126–O85": 167, "Si81–O85–H126": 100}, "stiff_vibrations_per_cm": [1301, 1407, 1665, 1775, 3113, 3577], "bonded_neighbours_Å": {"Si81": "F119 1.60, F121 1.62, F123 1.66, F118 1.66, O85 1.78", "O85": "Si61 1.66, Si81 1.78", "F123": "Si81 1.66", "H124": "O125 0.98", "O125": "H124 0.98, H127 1.00, H126 1.12", "H126": "O125 1.12"}, "bader_charges_e": {"Si81": 3.3, "O85": -1.56, "F123": -0.85, "H124": 0.7, "O125": -1.3, "H126": 0.67}, "gap_eV": {"r²SCAN+rVV10": 5.27, "HSE06-D3(BJ)": 6.06}, "dipole_e_Å": 0.49}, {"state": "the path's end", "is": "a minimum", "energy_eV": -0.91, "lengths_Å": {"Si81–F123": 1.56, "O125–H124": 0.97, "O85–H126": 0.99, "F123–H124": 3.02, "O125–H126": 1.81, "Si81–O85": 2.88}, "stiff_vibrations_per_cm": [1672, 3317, 3617, 3702], "bonded_neighbours_Å": {"Si81": "F123 1.56, F119 1.56, F118 1.57, F121 1.57", "O85": "H126 0.99, Si61 1.63", "F123": "Si81 1.56", "H124": "O125 0.97", "O125": "H127 0.97, H124 0.97", "H126": "O85 0.99"}, "bader_charges_e": {"Si81": 3.29, "O85": -1.48, "F123": -0.82, "H124": 0.66, "O125": -1.29, "H126": 0.67}, "gap_eV": {"r²SCAN+rVV10": 5.02, "HSE06-D3(BJ)": 5.7}, "dipole_e_Å": 0.94}, {"state": "the surface after the step", "is": "a minimum", "lengths_Å": {"O85–H126": 0.96}, "stiff_vibrations_per_cm": [3771], "bonded_neighbours_Å": {"O85": "H126 0.96, Si61 1.63", "H126": "O85 0.96"}, "bader_charges_e": {"O85": -1.48, "H126": 0.68}, "gap_eV": {"r²SCAN+rVV10": 5.14, "HSE06-D3(BJ)": 5.81}, "band_edges_from_the_vacuum_eV": {"r²SCAN+rVV10": {"highest_filled": -5.72, "lowest_empty": -0.58}, "HSE06-D3(BJ)": {"highest_filled": -6.48, "lowest_empty": -0.68}}, "dipole_e_Å": 1.14}, {"state": "the first leaving gas", "is": "a molecule of H₂O", "lengths_Å": {"O125–H124": 0.96}, "stiff_vibrations_per_cm": [1636, 3780, 3883], "bonded_neighbours_Å": {"H124": "O125 0.96", "O125": "H127 0.96, H124 0.96"}, "bader_charges_e": {"H124": 0.62, "O125": -1.24}, "homo_lumo_gap_eV": {"r²SCAN+rVV10": 7.2, "HSE06-D3(BJ)": 7.96}}, {"state": "the second leaving gas", "is": "a molecule of SiF₄", "lengths_Å": {"Si81–F123": 1.56}, "bonded_neighbours_Å": {"Si81": "F121 1.56, F119 1.56, F118 1.56, F123 1.56", "F123": "Si81 1.56"}, "bader_charges_e": {"Si81": 3.3, "F123": -0.82}, "homo_lumo_gap_eV": {"r²SCAN+rVV10": 10.5, "HSE06-D3(BJ)": 11.51}}]}, "structures": {"about": "Positions in Å of the reacting groups and the atoms that hold them, with the vacuum along +z. The minima and saddles are r²SCAN+rVV10's. The slab is periodic in its plane, so two bonded atoms may be printed a cell apart.", "the path's start": "Si61 7.44 14.01 11.87; Si81 5.95 13.36 14.48; O85 6.54 13.17 12.94; F118 5.22 14.81 14.15; F119 7.01 14.02 15.49; F121 4.59 12.75 15.04; F123 6.65 11.76 14.89; H124 7.89 11.73 14.66; O125 8.93 11.92 14.34; H126 8.81 12.37 13.45; H127 9.42 11.10 14.12", "the saddle": "Si61 7.57 13.98 11.82; Si81 5.88 13.27 14.46; O85 6.90 13.05 13.02; F118 5.38 14.71 13.79; F119 6.88 13.89 15.55; F121 4.41 13.10 15.11; F123 6.17 11.67 14.75; H124 8.15 11.21 14.74; O125 8.68 11.85 14.23; H126 7.92 12.34 13.57; H127 9.33 11.30 13.70", "the path's end": "Si61 7.56 13.94 11.80; Si81 5.77 13.88 15.47; O85 6.74 13.06 12.89; F118 4.93 14.72 14.44; F119 7.25 14.39 15.46; F121 5.19 14.24 16.89; F123 5.65 12.34 15.31; H124 8.26 10.89 14.84; O125 8.55 11.77 14.56; H126 7.33 12.46 13.41; H127 9.32 11.55 14.02"}, "notes_on_the_results": {"doubts": ["Its top sheet keeps the crystal's tilts. In r²SCAN+rVV10 another pattern of tilts is lower, by 9 meV for each NH₂.", "The path's start lies 0.52 eV above the adsorbed complex. No path up to it was converged, so a higher saddle may lie there.", "At the path's start F123–H124 parted already. No saddle was located for that, and one may lie higher.", "Another proposed path, which might be lower, came to nothing in DFT. It reacted in another way first."]}, "run_times": ["search for the lowest product with the learned potential PET-MAD and D3(BJ), 4 runs (120 to 127 atoms): 203 to 725 s each on 16 vCPUs (AMD EPYC).", "relaxations with the learned potential PET-MAD and D3(BJ) (122 atoms): 343 s on 8 vCPUs (AMD EPYC).", "search for the step's paths with the learned potential PET-MAD and D3(BJ) (127 atoms): 14,199 s on 16 vCPUs (AMD EPYC).", "starts for a second search with the learned potential PET-MAD and D3(BJ) (127 atoms): 504 s on 8 vCPUs (Intel Xeon).", "searches for saddles and their ends with a learned potential, and not DFT (127 atoms): 141 s on one shared H100.", "single points on a second search's paths with the learned potential PET-MAD and D3(BJ) (127 atoms): 130 s on 4 vCPUs (Intel Xeon).", "first guesses at the step's saddles with the learned potential PET-MAD and D3(BJ) (124 atoms): 470 s on 16 vCPUs (AMD EPYC).", "relaxations with a learned potential, and not DFT (119 atoms): 14 s on one shared H100.", "checks of the proposed structures with the learned potential PET-MAD and D3(BJ) (124 atoms): 52 s on 8 vCPUs (AMD EPYC).", "search for adsorbed complexes with the learned potential PET-MAD and D3(BJ), 3 runs (127 atoms): 392 to 1,022 s each on 16 vCPUs (AMD EPYC, Intel Xeon).", "single points of a molecule or a capped cluster in HSE06-D3(BJ), ωB97M-V, r²SCAN+rVV10, in a triple-zeta basis, in PySCF, 9 runs (2 to 21 atoms): 10 to 208 s each on 8 vCPUs (AMD EPYC, Intel Xeon).", "CCSD(T) of a molecule or a capped cluster in a triple-zeta basis, with MP2 in a quadruple-zeta one, in PySCF, 4 runs (16 to 21 atoms): 310 to 1,728 s each on 16 vCPUs (AMD EPYC, Intel Xeon).", "CCSD(T) of a molecule or a capped cluster in a triple-zeta basis, with MP2 in a quadruple-zeta one, in PySCF, 5 runs (2 to 13 atoms): 6 to 72 s each on 8 vCPUs (AMD EPYC, Intel Xeon)."]}